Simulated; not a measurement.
{"formula": "ErPd2Ge", "space_group": "Pnma", "property": "orbital make-up of the electronic states", "method": {"name": "r²SCAN, with Löwdin's projections of the states", "program": "our DFT code", "known_error": "In our tests on 61 crystals, our DFT code and VASP agreed within 0.05 eV on a centre and 1 point on a share nine times in ten, but another choice of orbitals often changes a share by 10 to 60% of itself, and typically moves a centre by 0.1 eV, or by 0.3 for an early metal's d and 0.7 for a metal's p."}, "notes": ["Our DFT code projects the states on free atoms' orbitals, made orthogonal by Löwdin's method, and our own script averages over energy, so counts and shares are approximate.", "A shell's centre is the mean energy of the middle 80% of its filled states, over all its element's atoms, and its marks are the means around their 10% and 90% points. Its count includes its share of the bonds, so a formally empty shell has one too.", "Energies are from the Fermi level, and states are counted down to −12 eV, or −17 for Er 5d, Ge 4s and Ge 4p. A shell may have gaps between its marks, so its centre is a mean and needn't be a level. Weight in a distant band can pull a mark far out, and the centre too.", "Densities of states are of both spins, and are converged to about 5%, except beside narrow peaks and in dips. Those at the Fermi level are averaged over about 0.1 eV, so beside a steep edge they take in its tail.", "The rest of the states lies in shells that aren't named, such as most elements' outer s, or in no orbital, as between the atoms. Most metals' empty p shells aren't projected on, so their neighbours' counts and shares take in part of that weight.", "The d shell of Er is wide enough to take in part of the neighbours' states, so its weight in the filled states and at the Fermi level can be too high.", "The remaining notes are on the crystal's structure and ground state.", "Er is calculated as trivalent, with its 4f electrons held in the core, so their moment and levels are left out. Its PAW file is pslibrary's, regenerated with an added f projector that was set by agreement with VASP."], "structure": {"cell": {"a": 7.29, "b": 7.063, "c": 5.545}, "sites": [["Er", "4c", 0.0285, 0.25, 0.1472], ["Pd", "8d", 0.1835, 0.051, 0.5855], ["Ge", "4c", 0.3804, 0.25, 0.8548]], "relaxed_in": "r²SCAN", "starting_structure": "a calculated one from the Materials Project"}, "values": {"filled_shells": {"Er 5d": {"electrons_per_atom": 2.0, "centre_eV": -2.91, "lower_mark_eV": -7.0, "upper_mark_eV": -0.5}, "Pd 4d": {"electrons_per_atom": 9.3, "centre_eV": -3.59, "lower_mark_eV": -5.2, "upper_mark_eV": -2.1}, "Ge 4s": {"electrons_per_atom": 1.3, "centre_eV": -9.52, "lower_mark_eV": -10.5, "upper_mark_eV": -3.8}, "Ge 4p": {"electrons_per_atom": 3.0, "centre_eV": -3.63, "lower_mark_eV": -5.9, "upper_mark_eV": -0.8}}, "states_at_the_fermi_level_per_eV_per_atom": 0.3, "mean_states_per_eV_per_atom_in_ranges_from_the_fermi_level": {"−1.5 to 0 eV": 0.43, "−0.3 to 0 eV": 0.3, "0 to 0.3 eV": 0.4, "0 to 1.5 eV": 0.43}, "shares_at_the_fermi_level_percent": {"Er 5d": 31, "Ge 4p": 27, "Pd 4d": 24, "Ge 4s": 1, "the rest": 16}, "states_at_the_fermi_level_per_eV_per_atom_of_its_element": {"Er 5d": 0.37, "Pd 4d": 0.15, "Ge 4s": 0.016, "Ge 4p": 0.33}}, "ground_state": {"method": "r²SCAN", "program": "our DFT code", "energy_above_hull_meV_per_atom": 0, "magnetic_order_without_4f_moments": "none"}, "notes_on_the_results": {"notes": ["Within 1.5 eV of the Fermi level the density of states, per eV and atom and averaged over about 0.1 eV, is highest (0.55) at −0.70 eV. Within 1.5 eV of the Fermi level it is lowest (0.28) at −0.05 eV."]}, "run_times": {"this_property": ["Our DFT code, r²SCAN single point with density of states (16 atoms, 175 k-points, 1,080-point k-mesh for the density of states): 69 s on 16 vCPUs (AMD EPYC)."]}}